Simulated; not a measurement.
{"formula": "Na2(OH)Cl", "space_group": "P2_1/m", "property": "Bader charges", "method": {"name": "r²SCAN, with Bader's analysis of the density", "program": "our DFT code", "known_error": "In our tests on over 100 crystals, our DFT code's and VASP's mean charges of an element differed by 0.01 e in the median, and by about 0.3 e at most, in perchlorates, where our DFT code's match a calculation with all the electrons."}, "notes": ["A Bader charge is not an oxidation state: in a salt it's usually smaller, and in an alloy it also counts how the atoms share the space.", "Our own script averages the atoms' charges, and gives any maximum of the density on a bond between two like atoms of a non-metal or metalloid to those atoms.", "The remaining notes are on the crystal's structure and ground state.", "The gap in r²SCAN is typically 20 to 30% too narrow, by our tests."], "values": {"mean_charges_e": {"Na": 0.88, "O": -1.4, "H": 0.52, "Cl": -0.88}, "mean_basin_volumes_Å3": {"Na": 9.0, "O": 20.0, "H": 3.0, "Cl": 34.3}}, "structure": {"cell": {"a": 5.832, "b": 3.634, "c": 7.267, "beta": 102.1}, "sites": [["Na", "2e", 0.189, 0.25, 0.4392], ["Na", "2e", 0.2094, 0.25, 0.8712], ["O", "2e", 0.7977, 0.25, 0.3461], ["H", "2e", 0.6304, 0.25, 0.2997], ["Cl", "2e", 0.7089, 0.25, 0.8291]], "relaxed_in": "r²SCAN", "starting_structure": "a calculated one, made by putting other elements into a structure from the Materials Project or the Crystallography Open Database and relaxing it with the learned potential PET-OMat"}, "ground_state": {"method": "r²SCAN", "program": "our DFT code", "energy_above_hull_meV_per_atom": 2, "magnetic_order": "none"}, "run_times": {"this_property": ["Our DFT code, r²SCAN single point with Bader charges (10 atoms, 240 k-points): 19 s on 4 vCPUs (Intel Xeon)."]}}